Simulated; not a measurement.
{"formula": "Ba3PbV4O14", "space_group": "P-1", "property": "Bader charges", "method": {"name": "r²SCAN, with Bader's analysis of the density", "program": "our DFT code", "known_error": "In our tests on over 100 crystals, our DFT code's and VASP's mean charges of an element differed by 0.01 e in the median, and by about 0.3 e at most, in perchlorates, where our DFT code's match a calculation with all the electrons."}, "notes": ["Sites are numbered by element in the order of the structure's list, and are given only where an element's atoms differ by 0.05 e or more.", "A Bader charge is not an oxidation state: in a salt it's usually smaller, and in an alloy it also counts how the atoms share the space.", "Our own script averages the atoms' charges, and gives any maximum of the density on a bond between two like atoms of a non-metal or metalloid to those atoms.", "The values leave out spin–orbit coupling.", "The remaining notes are on the crystal's structure and ground state.", "In our tests on thirteen oxides of pentavalent V, the gap in r²SCAN was from 13% narrower than the measured one to 30% wider, and more often wider."], "values": {"mean_charges_e": {"Ba": 1.68, "Pb": 1.51, "V": 2.23, "O": -1.1}, "charges_of_unlike_sites_e": {"O1": -1.09, "O2": -1.13, "O3": -1.06, "O4": -1.07, "O5": -1.17, "O6": -1.02, "O7": -1.11, "O8": -1.13, "O9": -1.18, "O10": -1.1, "O11": -1.14, "O12": -1.09, "O13": -1.08, "O14": -1.09}, "mean_basin_volumes_Å3": {"Ba": 23.9, "Pb": 22.3, "V": 7.6, "O": 16.4}}, "structure": {"cell": {"a": 7.348, "b": 7.343, "c": 13.348, "alpha": 99.24, "beta": 93.84, "gamma": 92.12}, "sites": [["Ba", "2i", 0.0798, 0.3336, 0.3403], ["Ba", "2i", 0.2251, 0.76, 0.1593], ["Ba", "2i", 0.3449, 0.3016, 0.6387], ["Pb", "2i", 0.3425, 0.8963, 0.8716], ["V", "2i", 0.1529, 0.815, 0.421], ["V", "2i", 0.182, 0.2105, 0.0847], ["V", "2i", 0.2361, 0.4251, 0.8921], ["V", "2i", 0.4339, 0.8182, 0.6187], ["O", "2i", 0.0125, 0.1133, 0.1401], ["O", "2i", 0.014, 0.3199, 0.5423], ["O", "2i", 0.0605, 0.9555, 0.3476], ["O", "2i", 0.092, 0.4384, 0.7913], ["O", "2i", 0.1036, 0.3038, 0.9732], ["O", "2i", 0.286, 0.3746, 0.1706], ["O", "2i", 0.2817, 0.6688, 0.3484], ["O", "2i", 0.2974, 0.6808, 0.6761], ["O", "2i", 0.2972, 0.9316, 0.5308], ["O", "2i", 0.3099, 0.6396, 0.9527], ["O", "2i", 0.3349, 0.0419, 0.0517], ["O", "2i", 0.4061, 0.3056, 0.4403], ["O", "2i", 0.4079, 0.2999, 0.8476], ["O", "2i", 0.4731, 0.0123, 0.2906]], "relaxed_in": "r²SCAN", "starting_structure": "a calculated one from the Materials Project"}, "ground_state": {"method": "r²SCAN", "program": "our DFT code", "energy_above_hull_meV_per_atom": 0, "magnetic_order": "none"}, "run_times": {"this_property": ["Our DFT code, r²SCAN single point with Bader charges (44 atoms, 60 k-points): 47 s on 16 vCPUs (AMD EPYC)."]}}